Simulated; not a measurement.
{"formula": "CrRhSbO6", "space_group": "P4_2nm", "property": "magnetocrystalline anisotropy and orbital moments", "method": {"name": "r²SCAN with spin–orbit coupling, by second variation with a local stand-in for r²SCAN's exchange–correlation kernel in the spins' response", "program": "dft", "known_error": "Our tests hardly cover such a crystal, and so don't give its error."}, "notes": ["Orbital moments are means over a site's atoms, within atomic spheres, in second variation, and positive where parallel to the atom's spin.", "The anisotropy field is 2K/M, the magnetic hardness is √(K/μ₀M²), and the bound on the energy product is for a coercivity as large as that field.", "With 4d and 5d ions we have set three insulators against measurements, whose sizes are uncertain by a factor of two or three. For SrRu₂O₆ and NaOsO₃ r²SCAN gave the measured easy axis, but a smaller size, by up to about five times, or fifteen with canting left out. For (NH₄)₂ReF₆, with rubidium standing in for its ammonium, it gave about twice the size that a powder's susceptibility suggests, and the other sign.", "The finest k-mesh has 576 points, with 112 empty bands and a smearing of 0.05 eV.", "The anisotropy is for 0 K, and includes the dipolar energy. We haven't tested the orbital moments against measurements.", "An element's sites are numbered as they come in the structure.", "The remaining notes are on the crystal's structure and ground state.", "The magnetic orders were compared without spin–orbit coupling, which is strong on Rh, and can change which is lowest.", "r²SCAN+U can choose the wrong magnetic order, or give one to a crystal that really has none."], "caution": "Some of these results are doubtful; see the notes after them.", "structure": {"cell": {"a": 4.557, "c": 9.227}, "sites": [["Cr", "2a", 0, 0, 0], ["Rh", "2a", 0, 0, 0.3339], ["Sb", "2a", 0, 0, 0.6668], ["O", "4c", 0.1927, 0.1927, 0.1641], ["O", "4c", 0.1962, 0.1962, 0.5011], ["O", "4c", 0.1945, 0.1945, 0.8354]], "relaxed_in": "r²SCAN+U (U = 1 eV on Cr)", "starting_structure": "a calculated one from the Alexandria database"}, "values": {"anisotropy_constant_MJ_per_m3": 0.18, "anisotropy_energy_meV_per_magnetic_atom": 0.11, "easy_axis": "c", "direction_is_clear_of_the_known_error": null, "anisotropy_field_T": 1.8, "magnetic_hardness_parameter": 1.94, "bound_on_the_energy_product_kJ_per_m3": 12, "spin_magnetisation_T": 0.24, "orbital_moments_μB": {"spins along c": {"Cr": -0.034, "Rh": 0.036, "O3": 0.004}, "spins along a": {"Cr": -0.032, "Rh": 0.029, "O3": 0.002}}}, "ground_state": {"method": "r²SCAN+U", "program": "dft", "energy_above_hull_meV_per_atom": 24, "magnetic_order": "ferrimagnetic"}, "notes_on_the_results": {"notes": ["These values may be far off, even in sign, since it is an insulator whose Rh has 3 of one spin's d orbitals, and 2 of the other's, over 80% full.", "Spin–orbit coupling is added to the collinear state by second variation. In r²SCAN the spin moments within atomic spheres are Cr 2.22, Rh −0.34, O2 −0.03, O3 −0.07 μB. This calculation leaves out the U, so its moments and gap differ from the ground state's. The magnetic atoms are taken to be those of Cr. Without spin–orbit coupling, and on a rough k-mesh, the gap is about 0.1 eV.", "The easy axis comes out as c. Spins at right angles to it, along a, cost 0.106 meV per magnetic atom more, so K = 0.178 MJ/m³, to within about 0.042 from the k-points and their smearing. In our tests on insulators semilocal functionals have missed by as much as this K, so which direction is easiest is in some doubt.", "In meV per magnetic atom, the energy along a less that along c is made of +0.115 from spin–orbit coupling in second variation and −0.008 from the dipolar fields of every atom's moment, an anion's too (without a sample's shape). Half the change in each element's spin–orbit energy is Cr +0.006, Rh +0.070, Sb +0.007, O −0.003. That splits what two elements cause together equally between them, and would add up to the first part if second order were exact.", "The remaining notes are on the crystal's structure and ground state.", "The crystal has moments on Rh, which has no U, and in our tests on such compounds so narrow a gap in r²SCAN+U was typically a seventh of HSE06's."]}, "run_times": {"this_property": ["r²SCAN single point with force-theorem magnetic anisotropy (18 atoms, 72 k-points, spin-polarised): 2.2 min on 4 vCPUs (Intel Xeon).", "r²SCAN single point with force-theorem magnetic anisotropy (18 atoms, 72 k-points, 576-point k-mesh for the non-self-consistent bands, spin-polarised): 2.1 min on 16 vCPUs (Intel Xeon).", "pymatgen, Ewald sums of magnetic dipoles: 1 s on 4 vCPUs (AMD EPYC).", "Together these used 42 vCPU-minutes."]}}